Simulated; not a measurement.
{"formula": "Cs3CePa3Se8", "space_group": "R-3m", "property": "plasma frequency and Fermi velocity", "method": {"name": "r²SCAN+rVV10", "program": "The DFT code and BoltzTraP2 26.3.1", "known_error": "In our tests on 28 metals, its plasma frequencies missed the measured ones by 13% in the median and were mostly too high, most of all in the magnets Fe and FeSn, at 1.7 and 2.6 times the measured."}, "notes": ["BoltzTraP2 interpolated the bands from 146 irreducible k-points. The sums over the Fermi surface are at 300 K, without spin–orbit coupling. The plasma frequency is Drude's, unscreened. All electrons are taken to have one mean free path λ, which isn't calculated. Correlations that make electrons heavier are left out.", "In reality an actinide's 5f bands are much changed by spin–orbit coupling and by correlation, which are left out, so these figures are only a rough guide wherever those bands reach the Fermi level.", "These are the figures of the magnetic order that is given, and can change much with that order.", "Where Ce's 4f states lie at the Fermi level, their correlation can make the real velocity and plasma frequency far lower.", "The remaining notes are on the crystal's structure and ground state.", "Few compounds of Pa have been made, so a missing competing phase is likelier than usual.", "r²SCAN leaves the 4f electron of trivalent Ce at the Fermi level, which can make an insulator a metal. A partly filled 4f shell has several states in r²SCAN, and a calculation can end in one that is up to 0.1 eV per atom above the lowest.", "A partly filled 5f shell has several states in r²SCAN, and a calculation can end in one that is up to 0.1 eV per atom above the lowest, with another gap and another ranking of the magnetic orders.", "r²SCAN puts the filled 5f levels of protactinium too high and the empty ones too low, which can close a gap, and then makes its magnetic order unreliable.", "r²SCAN+rVV10 can give a metal moments that are too large, or that the real one lacks, and can choose the wrong order."], "caution": "The crystal's structure or ground state is in some doubt; see the notes after the results.", "values": {"plasma_frequency_eV": 0.86, "rms_fermi_velocity_1e5_m_per_s": 1.43, "resistivity_times_mean_free_path_1e-16_ohm_m2": 102, "lowest_plasma_frequency_eV": 0.66, "highest_plasma_frequency_eV": 0.94, "resistivity_times_mean_free_path_along_best_axis_1e-16_ohm_m2": 85.5, "resistivity_times_mean_free_path_along_worst_axis_1e-16_ohm_m2": 165, "spin_polarisation_of_current_percent": 100}, "structure": {"cell": {"a": 8.468, "c": 25.444}, "sites": [["Cs", "9d", 0.5, 0, 0.5], ["Ce", "3a", 0, 0, 0], ["Pa", "9e", 0.5, 0, 0], ["Se", "6c", 0, 0, 0.2694], ["Se", "18h", 0.1628, 0.8372, 0.6032]], "relaxed_in": "r²SCAN+rVV10", "starting_structure": "a calculated one from the Alexandria database"}, "ground_state": {"method": "r²SCAN+rVV10", "program": "dft", "energy_above_hull_meV_per_atom": 39, "magnetic_order": "ferromagnetic", "kind_of_order_is_decided_in_this_method": false}, "notes_on_the_results": {"notes": ["The plasma frequency is 0.94 eV in the ab plane and 0.66 along c, with a root mean square of 0.86.", "The resistivity times λ is 85.5 × 10⁻¹⁶ Ω m² in the ab plane and 165 along c, with a harmonic mean of 102.", "The mean plasma frequency is 0.86 eV for the majority spin and 0.01 eV for the minority spin, which add in squares. In these sums the two spins have 0.48 and 0.00 states per eV and atom. With one relaxation time, the current's spin polarisation is 100%, in favour of the majority spin.", "The remaining notes are on the crystal's structure and ground state.", "The ground state's moments on protactinium are the spins alone, without the orbital moments that spin–orbit coupling brings. The real moments on protactinium, and their order, may be quite different, or they may vanish.", "The magnetic order is undecided, since the lowest states are too close to rank with confidence.", "The magnetic order is in doubt, since the runs that ranked the orders may have filled the orbitals differently.", "Spin–orbit coupling takes the ground state's density of states at the Fermi level from 0.51 to 0.69 per eV per atom. So large a change may come from a sharp peak, and is then unreliable."]}, "run_times": {"this_property": ["r²SCAN+rVV10 single point with band energies, 5 runs (15 atoms, 196 k-points, spin-polarised): from 2.2 min (bands at 146 k-points) to 9.8 min (bands at 320 k-points) on 16 vCPUs, summing to 27 min.", "BoltzTraP2, band interpolation and Boltzmann transport, 3 runs (15 atoms, 14 bands): from 4 s (28 irreducible k-points) to 4 s (146 irreducible k-points) on 4 vCPUs (AMD EPYC), summing to 12 s.", "Together these used 7.2 vCPU-hours."]}}